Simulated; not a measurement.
{"formula": "MgCd3Te4", "space_group": "Amm2", "property": "point defect", "of": {"defect": "Te on Cd's site", "site": ["Cd", "2a", 0, 0, 0.498]}, "method": {"name": "HSE06 supercell at one k-point, with the atoms held where r²SCAN+rVV10 left them after a search in PBEsol, and corrected for its size", "program": "VASP 6.6.1, with our DFT code for the band gap and the permittivities, and pydefect 0.10.1 for the correction", "known_error": "This sort of defect wasn't checked systematically, but donors' levels deeper than 0.1 eV were 0.3 eV from measured ones on average, and anion vacancies' 0.5 eV."}, "notes": ["The remaining notes are on the crystal's structure and ground state.", "The gap in r²SCAN+rVV10 is typically 20 to 30% too narrow, by our tests.", "With spin–orbit coupling a gap in r²SCAN+rVV10 is usually too narrow, so it needn't be nearer the real one than the gap without."], "caution": "Some of these results are doubtful; see the notes after them.", "structure": {"cell": {"a": 4.596, "b": 9.184, "c": 12.992}, "sites": [["Mg", "2a", 0, 0, 0], ["Cd", "2a", 0, 0, 0.498], ["Cd", "4e", 0.5, 0.2488, 0.249], ["Te", "2b", 0.5, 0, 0.1212], ["Te", "2b", 0.5, 0, 0.6239], ["Te", "4d", 0, 0.247, 0.8752]], "relaxed_in": "r²SCAN+rVV10", "starting_structure": "a calculated one, made by putting other elements into a structure from the Materials Project or the Crystallography Open Database and relaxing it with the learned potential PET-OMat"}, "values": {"host_band_gap_eV": 1.92, "stable_charges": [2, 1, 0, -1, -2], "transition_levels": [{"charges": "+2/+1", "above_valence_band_eV": 0.28, "below_conduction_band_eV": 1.64}, {"charges": "+1/0", "above_valence_band_eV": 0.52, "below_conduction_band_eV": 1.39}, {"charges": "0/-1", "above_valence_band_eV": 1.52, "below_conduction_band_eV": 0.4}, {"charges": "-1/-2", "above_valence_band_eV": 1.58, "below_conduction_band_eV": 0.34}]}, "ground_state": {"method": "r²SCAN+rVV10", "program": "our DFT code", "energy_above_hull_meV_per_atom": 2, "magnetic_order": "none"}, "notes_on_the_results": {"notes": ["Charges from +4 to −2 were calculated, in a supercell of 48 atoms whose images lie 12.2 Å apart. There, at one mean-value k-point, away from Γ, VASP relaxed 31 defect structures with PBEsol, and then, with r²SCAN+rVV10, the best at each charge that the defect held. A relaxation stops, often at its first step in the second functional, once it is predicted to gain under 4 meV more in the first or 8 meV in the second, and that gain is counted. One that runs out of steps may have up to 50 meV left. The size correction (after Kumagai and Oba) uses a static permittivity of 9.5. Of two sites it is on the one that is lowest at a charge of +4, by 0.00 eV in PBEsol. Its other charges were started only there, and on another site its levels may differ.", "VASP then ran HSE06 on five of the defect's structures and on the perfect cell, with the atoms held. Those are the states that were stable in r²SCAN or might become so, and the hybrid hasn't tested any other charge. The valence-band top is the perfect cell's highest level, moved by r²SCAN's step from its k-point to the true top, and the gap of 1.9 eV is HSE06's by our DFT code. These values leave out spin–orbit coupling, which narrows the ground state's gap by 0.25 eV.", "As the Fermi level rises through the gap, the defect's charge goes from +2 to +1, then 0, then −1, then −2. (+2/+1) lies 0.28 eV above the valence-band top and 1.64 eV below the conduction-band bottom. (+1/0) lies 0.52 eV above the valence-band top and 1.39 eV below the conduction-band bottom. (0/−1) lies 1.52 eV above the valence-band top and 0.40 eV below the conduction-band bottom. (−1/−2) lies 1.58 eV above the valence-band top and 0.34 eV below the conduction-band bottom.", "Counting from the valence-band top, the study from r²SCAN+rVV10's energies, in the same gap, has (+2/+1) at 0.25 eV; (+1/0) at 0.55 eV; (0/−1) at 1.39 eV; (−1/−2) at 1.53 eV.", "At a charge of +2, it has 4 Te at 2.93 to 2.99 Å, where Cd had 4 Te at 2.82 Å. At a charge of +1, with one unpaired electron and 85% of the atoms' spin on two Te, it has 4 Te at 2.92 to 3.37 Å, where Cd had 4 Te at 2.82 Å, and lies 0.6 Å off the site. At a charge of 0, it has 3 Te at 2.92 to 2.96 Å, where Cd had 4 Te at 2.82 Å (of which 1 Te is now 3.72 Å away), and lies 1.1 Å off the site. At a charge of −1, with one unpaired electron and 56% of the atoms' spin on one Te, it has 3 Te at 2.84 to 3.31 Å and 1 Mg at 2.97 Å, where Cd had 4 Te at 2.82 Å (of which 1 Te is now 3.81 Å away), and lies 1.5 Å off the site, and one Te atom has moved 1.1 Å away from the defect's site. At a charge of −2, it has 2 Te at 2.87 to 3.12 Å, 1 Mg at 2.88 Å and 1 Cd at 2.93 Å, where Cd had 4 Te at 2.82 Å (of which 2 Te are now 3.78 to 3.91 Å away), and lies 1.9 Å off the site, and one Te atom has moved 1.4 Å away from the defect's site.", "That near the valence-band top, and at so high a charge, (+2/+1) may not lie in the gap at all, given the error of the correction for the cell's size.", "Places off the site weren't searched at a charge of +4, and so small an ion may lie lower at one. Only the nearest neighbours are listed, so longer bonds may be left out.", "The charge −1 is stable by only 0.03 eV, which is within this method's error, so it may not be stable at all."]}, "run_times": {"this_property": ["Our DFT code, r²SCAN single point, 2 runs (8 atoms): 6 s (32 k-points) and 13 s (128 k-points) on 4 vCPUs (AMD EPYC).", "Our DFT code, r²SCAN single point with band energies, 3 runs (8 atoms): from 6 s (32 k-points, bands at 10 k-points) to 23 s (32 k-points, bands at 63 k-points) on 4 vCPUs, summing to 42 s.", "Our DFT code, HSE06 single point with band energies (8 atoms, 45 k-points, bands at 1 k-point): 48 s on 16 vCPUs (AMD EPYC).", "Our DFT code, r²SCAN DFPT Γ-point phonons, permittivity and Born charges with their ground state (8 atoms, 54 k-points, 250-point k-mesh for the density and further k-points of its own for the field's response): 3.9 min on 4 vCPUs (AMD EPYC 9R45).", "pydefect, finite-size charge corrections, 32 runs: 2 to 3 s each on 4 vCPUs, summing to 65 s.", "Its runs, timed or not, include those on the perfect crystal, and the semilocal search for the defect's structures."]}}